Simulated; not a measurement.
{"series": "Reduction of Mo(V) with 1 × L, at a net charge of −2, to Mo(IV), with a proton for each electron", "what_changes": "the ligand L", "about": "These values are gathered from the members' own records, and the series may have further members that aren't given here. A pair of members is compared in the methods that have both. The methods disagree on it if two put it in opposite orders, each by more than any stated margin, and it's otherwise too close to tell if one is within that margin. Signs are counted likewise. A percentage is null where the mean size is within the margin. Agreement between methods doesn't show that they're right.", "quantities": [{"quantity": "standard potential against the hydrogen electrode, in V, with 12 outer waters", "methods_and_checks": ["Single points in def2-TZVPD and SMD water, with any CCSD(T) in a local approximation (DLPNO) and near its basis limit, on B3LYP-D4's structures and vibrations of the lowest forms that a learned potential proposed, at 25 °C. Any CCSD(T) has ωB97M-V's outer waters. All methods share their arrangements, which scatter by about 6 kJ/mol a solute, so small differences between members may be chance. Against 76 potentials that were measured, or follow from measured constants, ωB97M-V's values with 12 outer waters were 0.20 V off on average (34% of their mean size), with a mean error of +0.12. The other methods' average misses were: PBE0-D3(BJ) 0.19, r²SCAN-D4 0.31, CCSD(T) 0.08 (on 12). Between like-charged cases that differ only in the ion or the ligand, the 104 changes were off by 35% of their measured mean size, and 96% of the 83 of 0.2 V or more had the right sign. Within one oxidation state, the 46 changes were off by 14% of their measured mean size, and 100% of the 35 of 0.2 V or more had the right sign. The check of ωB97M-V, whose marks were 0.3 V, 50% and 85%, was passed."], "members": [{"member": "chloride", "note": "[MoO₂Cl(OH)₂]²⁻ + H₂O + H⁺ + e⁻ ⇌ [MoCl(OH)₅]²⁻.", "ωB97M-V": 0.13, "PBE0-D3(BJ)": -0.12, "r²SCAN-D4": -0.33}, {"member": "fluoride", "note": "[MoOF(OH)₄]²⁻ + H⁺ + e⁻ ⇌ [MoF(OH)₅]²⁻.", "ωB97M-V": -0.27, "PBE0-D3(BJ)": -0.33, "r²SCAN-D4": -0.63}], "agreement": {"margin": 0.05, "all methods": {"on_each_member's_sign": {"agree": 1, "disagree": 1}, "on_each_pair's_order": {"agree": 1, "disagree": 0}}, "PBE0-D3(BJ) against ωB97M-V": {"on_each_member's_sign": {"agree": 1, "disagree": 1}, "on_each_pair's_order": {"agree": 1, "disagree": 0}, "mean_difference": -0.155, "mean_absolute_difference_as_percent_of_the_mean_size": 77.5, "mean_absolute_difference_in_changes_between_members_as_percent_of_their_mean_size": 47.5}, "r²SCAN-D4 against ωB97M-V": {"on_each_member's_sign": {"agree": 1, "disagree": 1}, "on_each_pair's_order": {"agree": 1, "disagree": 0}, "mean_difference": -0.41, "mean_absolute_difference_as_percent_of_the_mean_size": 205.0, "mean_absolute_difference_in_changes_between_members_as_percent_of_their_mean_size": 25.0}}}, {"quantity": "standard potential against the hydrogen electrode, in V, with no outer waters", "methods_and_checks": ["Single points in def2-TZVPD and SMD water, with any CCSD(T) in a local approximation (DLPNO) and near its basis limit, on B3LYP-D4's structures and vibrations of the lowest forms that a learned potential proposed, at 25 °C. Each species' form was chosen by ωB97M-V, allowing for outer waters, and so needn't be its lowest without them, or in another method. Against 76 potentials that were measured, or follow from measured constants, ωB97M-V's values with no outer waters were 0.47 V off on average (83% of their mean size), with a mean error of +0.43. The other methods' average misses were: PBE0-D3(BJ) 0.36, r²SCAN-D4 0.27, LC-ωPBE-D3(BJ) 0.44, CCSD(T) 0.29 (on 12). Between like-charged cases that differ only in the ion or the ligand, the 104 changes were off by 29% of their measured mean size, and 99% of the 83 of 0.2 V or more had the right sign. Within one oxidation state, the 46 changes were off by 18% of their measured mean size, and 100% of the 35 of 0.2 V or more had the right sign. The check of ωB97M-V, whose marks were 0.3 V, 50% and 85%, was missed."], "members": [{"member": "chloride", "note": "[MoO₂Cl(OH)₂]²⁻ + H₂O + H⁺ + e⁻ ⇌ [MoCl(OH)₅]²⁻.", "ωB97M-V": -0.2, "PBE0-D3(BJ)": -0.38, "r²SCAN-D4": -0.6, "LC-ωPBE-D3(BJ)": -0.13}, {"member": "fluoride", "note": "[MoOF(OH)₄]²⁻ + H⁺ + e⁻ ⇌ [MoF(OH)₅]²⁻.", "ωB97M-V": -0.28, "PBE0-D3(BJ)": -0.39, "r²SCAN-D4": -0.67, "LC-ωPBE-D3(BJ)": -0.22}], "agreement": {"margin": 0.05, "all methods": {"on_each_member's_sign": {"agree": 2, "disagree": 0}, "on_each_pair's_order": {"agree": 0, "disagree": 0, "too_close_to_tell": 1}}, "PBE0-D3(BJ) against ωB97M-V": {"on_each_member's_sign": {"agree": 2, "disagree": 0}, "on_each_pair's_order": {"agree": 0, "disagree": 0, "too_close_to_tell": 1}, "mean_difference": -0.145, "mean_absolute_difference_as_percent_of_the_mean_size": 60.4, "mean_absolute_difference_in_changes_between_members_as_percent_of_their_mean_size": 87.5}, "r²SCAN-D4 against ωB97M-V": {"on_each_member's_sign": {"agree": 2, "disagree": 0}, "on_each_pair's_order": {"agree": 1, "disagree": 0}, "mean_difference": -0.395, "mean_absolute_difference_as_percent_of_the_mean_size": 164.6, "mean_absolute_difference_in_changes_between_members_as_percent_of_their_mean_size": 12.5}, "LC-ωPBE-D3(BJ) against ωB97M-V": {"on_each_member's_sign": {"agree": 2, "disagree": 0}, "on_each_pair's_order": {"agree": 1, "disagree": 0}, "mean_difference": 0.065, "mean_absolute_difference_as_percent_of_the_mean_size": 27.1, "mean_absolute_difference_in_changes_between_members_as_percent_of_their_mean_size": 12.5}}}]}